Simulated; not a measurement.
{"formula": "CaBeNbN3", "space_group": "P2_1/m", "property": "refractive index and optical absorption", "method": {"name": "r²SCAN by independent particles, moved to HSE06's gap, without excitons, local fields, phonons or spin–orbit coupling", "program": "dft", "known_error": "In our tests on 54 crystals with direct gaps over 1.2 eV, it missed the refractive index measured below the gap by 3% on average, while Abbe numbers were about a quarter too high, and absorption near the edge was often only half the measured."}, "notes": ["The onsets share the error of HSE06's gap. In our tests on 150 semiconductors to which it gave 1 to 4 eV, HSE06 missed the measured gap by 0.3 eV on average, and was up to about 1 eV too narrow in ionic ones.", "The remaining notes are on the crystal's structure and ground state.", "The gap in r²SCAN is typically 20 to 30% too narrow, by our tests."], "caution": "Some of these results are doubtful; see the notes after them.", "values": {"refractive_index_at_long_wavelengths": 2.78, "electronic_permittivity": 7.7, "refractive_index_at_589_nm": 3.23, "refractive_index_at_589_nm_by_polarisation": {"at 30° from c": 2.71, "at 45° from a": 3.18, "along b": 3.72}, "birefringence_at_long_wavelengths": 0.518, "birefringence_at_589_nm": 1.014, "abbe_number": null, "onset_of_direct_absorption_at_1_per_μm_eV": 2.01, "onset_above_band_gap_eV": 0.27, "onset_of_direct_absorption_at_10_per_μm_eV": 2.48, "direct_absorption_at_589_nm_per_μm": 1.5, "efficiency_of_an_ideal_solar_cell_0.5_μm_thick_by_direct_absorption_percent": 19.9}, "structure": {"cell": {"a": 6.725, "b": 3.108, "c": 6.826, "beta": 104.74}, "sites": [["Ca", "2e", 0.1897, 0.25, 0.2222], ["Be", "2e", 0.0789, 0.25, 0.5985], ["Nb", "2e", 0.6662, 0.25, 0.1716], ["N", "2e", 0.1309, 0.25, 0.8542], ["N", "2e", 0.5486, 0.25, 0.8403], ["N", "2e", 0.8259, 0.25, 0.4706]], "relaxed_in": "r²SCAN", "starting_structure": "a calculated one from the Alexandria database"}, "ground_state": {"method": "r²SCAN", "program": "dft", "energy_above_hull_meV_per_atom": 34, "magnetic_order": "none"}, "notes_on_the_results": {"notes": ["Every transition is moved up by 0.59 eV, which makes the least direct gap 1.74 eV, as in HSE06. That is also its band gap.", "The transition across r²SCAN's least direct gap, at Γ, is forbidden or nearly so: its Kane energy 2|p|²/m is under 0.01 eV. The first transition at that point whose mean Kane energy is 1 eV or more lies 0.58 eV higher.", "Some polarisation reaches 1 per μm at 1.92 eV, and at 2.40 eV all of them do, a spread of 0.48 eV. The first polarisation lies along b and the last perpendicular to the bc plane, 90° apart.", "Up to 9 eV, the mean ε₂, smoothed by 0.1 eV, has peaks of 9.8 at 3.6 eV and 8.4 at 7.2 eV.", "Light of 589 nm lies above the direct gap, so the index there is the real part of a complex one, which we haven't tested and which can change fast with the wavelength. The mean index rises by 0.2956 from 656 to 486 nm, for an Abbe number of 7.6, which doesn't count, since the crystal absorbs at or near those wavelengths.", "Sunlight (AM1.5G) offers 21.4 mA/cm² above the band gap of 1.74 eV, of which a film 500 nm thick on a mirror, with no reflection at its front, absorbs 15.1. With only the radiative loss of a perfect absorber with that gap, a film's efficiency would be 19.9%."]}, "run_times": {"this_property": ["HSE06 single point with band energies (12 atoms, 120 k-points, bands at 4 k-points): 15 s on 16 vCPUs (Intel Xeon).", "r²SCAN single point with independent-particle optics (12 atoms, 120 k-points, 60-point k-mesh for the optics, 93 bands, k·p interpolation between the k-points): 61 s on 4 vCPUs (Intel Xeon).", "r²SCAN single point with independent-particle optics (12 atoms, 120 k-points, 1 k-point for the optics, 36 empty bands): 17 s on 4 vCPUs (Intel Xeon).", "Together these used 9.2 vCPU-minutes."]}}